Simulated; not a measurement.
{"subject": "A step of wet etching: the Si–Cl bond of SiH₃–Cl, attacked in water by HF₂⁻, with 3 further water molecules", "context": "The molecule can be a dissolved product of etching. The etchant is met in buffered and dilute HF. Clusters and etchants are crossed systematically, so this needn't be a workable etch, and one step's rate isn't a film's etch rate.", "cluster_smiles": "[SiH3:1][Cl:2]", "etchant_smiles": "[F-:3].F", "numbered_atoms": "1 is the centre, 2 leaves it, and 3 or an atom like it attacks. Protons on N, O, S and halogens are free to move, so the names are of the starting forms.", "total_charge": -1, "method": {"search": "A learned potential (OrbMol-v2), with a correction for the solvent that we fitted to DFT, searched at random for the complexes, intermediates and saddles, with protons passing directly or by way of the other molecules. It kept only paths on which the named etchant breaks the named bond, though a water may bind the centre too, and which leave the cluster's other bonds whole. So an attack by another of the molecules, on another bond or on a capping group may be faster. Most of that search ran on a quicker network that we taught to copy the potential, which then refined the lowest. All structures are closed shells, so no path by way of radicals, or of the solid's own electrons and holes, was searched.", "structures_and_vibrations": "B3LYP-D4 in PySCF, in a C-PCM continuum of water with SMD's radii (but at least 2 Å for metals), then converged the lowest candidates, followed each saddle downhill to both its ends by relaxations in short steps, and gave the vibrations, by differences of its forces. Its basis is def2-SVP on H to F, and def2-TZVP on heavier atoms without the main groups' f functions, with diffuse functions on N, chalcogens and halogens. Every structure, vibration and energy here is from DFT or beyond. ", "energies": "Final energies are single points by PySCF, in the def2-TZVPD basis with density fitting, in SMD's continuum of water at 25 °C, with SMD18's radii for Br and I and at least 2 Å for each metal. Elements past Kr have def2's scalar-relativistic core potentials, and there is no other relativity, no spin–orbit coupling and no counterpoise correction. The second continuum is C-PCM, with 1.2 times the van der Waals radii (1.32 Å for H, and at least 2.4 Å for metals) and no surface tensions. The values in a vacuum are on the same structures. There most ions with two or more negative charges don't bind their last electrons, which only the basis holds in. CCSD(T) is a composite estimate of its basis limit in a vacuum, with ωB97M-V's solvation energy added: Hartree–Fock in quadruple zeta, MP2's correlation extrapolated from triple and quadruple zeta (both by PySCF), and Psi4's DLPNO-CCSD(T) less its local MP2 in triple zeta, with its normal cut-offs, but for a tight one on pairs and looser ones on triples. The bases are jun-cc-pV(n+d)Z for H, B to F and Al to Cl, cc-pwCVnZ for the d block, and aug-cc-pwCVnZ less its highest diffuse shell for the heavier p block, with core potentials from Cu on. The d block's outer cores and the heavier p block's d shells are correlated, and other cores are frozen. On 14 small reactions of ours, the local approximation was 0.014 eV (0.6% of their mean size) from canonical CCSD(T) on average, and at most 0.04 eV (3%), and bound every complex a little too weakly.", "charges_and_bond_orders": "Charges, Wiberg's bond orders (both in intrinsic atomic orbitals) and frontier levels are ωB97M-V's in SMD. Atoms are numbered by their lines in that point's own structure, and angles are in degrees.", "free_energies": "A free energy adds to each method's energy the zero-point and thermal terms of a rigid rotor and harmonic oscillator, with Grimme's free-rotor entropy for soft modes, at 1 mol/L. Each state is the lowest arrangement that was found for it, with no symmetry number or entropy of conformers, so values are for one bond. Changes of conformer and of hydrogen bonds, the moves of protons away from an intermediate's centre or within the reactants' and products' complexes, and a metal's uptake of water are all taken to be fast.", "barriers_and_rates": "The barrier is the largest rise in free energy along the path, from the separate reactants, their complex, or any intermediate that is reached before that rise's top. B3LYP-D4, with estimated thermal terms, judges which minima off the path are so reached. But where such a minimum seemed deep enough to raise the barrier, and its way in lay within about 30 kJ/mol of that top, ωB97M-V at 25 °C settles it for all methods. Every method's barrier is along the path that is lowest by ωB97M-V, which needn't be its own lowest. Rates are Eyring's, with no tunnelling or recrossing. The continuum is that of pure water at 25 °C at every temperature, which is a rough stand-in for a hot or concentrated bath, and its own entropy is counted in the energy. Bringing molecules together costs a gas's entropy here, so a barrier from the separate reactants probably grows too fast with temperature, by roughly 15 kJ/mol in 100 K, and these rates give no reliable activation energy."}, "known_errors": "These calculations missed their check against measurements, in every method. On 31 measured rates of molecules in water, ωB97M-V's barriers are 13 kJ/mol (17%) off on average, which is over a hundredfold in rate. It orders 49 of 53 clearly different pairs of molecules' rates rightly, but its differences are about as far off as the measured ones are large. Against 19 etch rates of Si, Ge and their compounds, each taken as one site's barrier, it's 27 kJ/mol (30%) off, and orders only 16 of 21 clear pairs rightly, so it doesn't predict selectivities. Its 22 activation energies are 30 kJ/mol (51%) too low on average. No molecule tested an oxidation, fluoride's attack on Si, or any bond of Si or Ge but Si–O, and nothing tested HfO₂, ZrO₂, a low-k film or any III–V compound but AlN. In our own tests, three new searches in place of the one, with an earlier and less thorough way of following them up, moved 102 barriers by 4 kJ/mol (6%) on average, 13 of them by over 10, and by at most 26. Converging and vibrating the structures again in a triple-zeta basis on every atom moved 21 smaller cases' barriers by 1.2 kJ/mol (1.4%) on average, and by at most 4. The forces leave out the grid's response. Adding it, on a finer grid, moved 34 structures' free energies by 0.3 kJ/mol on average (0.4% of a typical barrier), and by at most 3.", "separate_reactants": {"about": "The zero of every level is the cluster alone at 1 mol/L, and the etchant together with its waters at 1 mol/L, each in the continuum. The etchant's waters are arranged as in a further search, for forms with fewer hydrogen bonds, whose softer vibrations lower the free energy. ", "cluster": {"centre": "Si1", "centre's_charge": 0.82, "centre's_neighbours": [{"atoms": "Si1–Cl2", "group": "Cl, which leaves", "length_ang": 2.093, "bond_order": 0.86, "charge": -0.38, "hydrogen_bonds_accepted": 0}, {"atoms": "Si1–H3", "group": "H", "length_ang": 1.477, "bond_order": 0.93, "charge": -0.15, "angle_from_the_leaving_atom": 107}, {"atoms": "Si1–H4", "group": "H", "length_ang": 1.477, "bond_order": 0.93, "charge": -0.15, "angle_from_the_leaving_atom": 107}, {"atoms": "Si1–H5", "group": "H", "length_ang": 1.477, "bond_order": 0.93, "charge": -0.15, "angle_from_the_leaving_atom": 107}], "highest_filled_eV": -11.199, "lowest_empty_eV": 0.975}, "etchant_with_its_waters": {"molecules": "HF₂⁻ + 3 H₂O", "highest_filled_eV": -11.33, "imaginary_modes_counted_as_real_per_cm": ["52i"]}}, "mechanism": "associative: the centre takes a new group, and the bond breaks afterwards", "lowest_path_found": [{"point": "the reactants' complex", "molecules": "SiH₃Cl + HF₂⁻ + 3 H₂O", "free_energy_at_25_C_kJ_per_mol": {"ωB97M-V": 19.4, "PBE0-D3(BJ)": 20.8, "r²SCAN-D4": 18.7, "LC-ωPBE-D3(BJ)": 22.7, "CCSD(T)": 22.5, "ωB97M-V in C-PCM": 24.6}, "energy_without_thermal_terms_by_ωB97M-V_kJ_per_mol": -23.6, "centre": "Si1", "centre's_charge": 0.82, "centre's_neighbours": [{"atoms": "Si1–Cl2", "group": "Cl, which leaves", "length_ang": 2.129, "bond_order": 0.79, "charge": -0.42, "hydrogen_bonds_accepted": 0}, {"atoms": "Si1–H8", "group": "H", "length_ang": 1.473, "bond_order": 0.93, "charge": -0.15, "angle_from_the_leaving_atom": 104}, {"atoms": "Si1–H9", "group": "H", "length_ang": 1.472, "bond_order": 0.93, "charge": -0.15, "angle_from_the_leaving_atom": 104}, {"atoms": "Si1–H10", "group": "H", "length_ang": 1.473, "bond_order": 0.93, "charge": -0.15, "angle_from_the_leaving_atom": 104}], "imaginary_modes_counted_as_real_per_cm": ["12i", "3i"]}, {"point": "held point 1", "what": "No lower saddle was found for this part, in which Si1–F4 forms. In its place this is the structure relaxed with Si1–F4 held apart, from which DFT falls to the bonded side when it's let go.", "force_left_on_that_bond_eV_per_ang": 0.09, "free_energy_at_25_C_kJ_per_mol": {"ωB97M-V": 34.4, "PBE0-D3(BJ)": 31.9, "r²SCAN-D4": 29.9, "LC-ωPBE-D3(BJ)": 35.2, "CCSD(T)": 38.8, "ωB97M-V in C-PCM": 32.7}, "energy_without_thermal_terms_by_ωB97M-V_kJ_per_mol": -20.1, "centre": "Si1", "centre's_charge": 0.81, "centre's_neighbours": [{"atoms": "Si1–Cl2", "group": "Cl, which leaves", "length_ang": 2.102, "bond_order": 0.85, "charge": -0.39, "hydrogen_bonds_accepted": 0}, {"atoms": "Si1–F4", "group": "F", "length_ang": 3.277, "bond_order": 0, "charge": -0.63, "hydrogen_bonds_accepted": 2, "angle_from_the_leaving_atom": 179}, {"atoms": "Si1–H8", "group": "H", "length_ang": 1.474, "bond_order": 0.93, "charge": -0.15, "angle_from_the_leaving_atom": 107}, {"atoms": "Si1–H9", "group": "H", "length_ang": 1.476, "bond_order": 0.93, "charge": -0.15, "angle_from_the_leaving_atom": 107}, {"atoms": "Si1–H10", "group": "H", "length_ang": 1.476, "bond_order": 0.93, "charge": -0.14, "angle_from_the_leaving_atom": 107}]}, {"point": "intermediate 1", "what": "an adduct", "molecules": "SiH₃ClF⁻ + HF + 3 H₂O", "free_energy_at_25_C_kJ_per_mol": {"ωB97M-V": -11.6, "PBE0-D3(BJ)": -9.5, "r²SCAN-D4": -12.5, "LC-ωPBE-D3(BJ)": -2.1, "CCSD(T)": -6.6, "ωB97M-V in C-PCM": -26.4}, "energy_without_thermal_terms_by_ωB97M-V_kJ_per_mol": -76.6, "centre": "Si1", "centre's_charge": 0.98, "centre's_neighbours": [{"atoms": "Si1–Cl2", "group": "Cl, which leaves", "length_ang": 2.709, "bond_order": 0.3, "charge": -0.72, "hydrogen_bonds_accepted": 1}, {"atoms": "Si1–F4", "group": "F", "length_ang": 1.7, "bond_order": 0.49, "charge": -0.62, "hydrogen_bonds_accepted": 1, "angle_from_the_leaving_atom": 178}, {"atoms": "Si1–H8", "group": "H", "length_ang": 1.471, "bond_order": 0.92, "charge": -0.18, "angle_from_the_leaving_atom": 80}, {"atoms": "Si1–H9", "group": "H", "length_ang": 1.473, "bond_order": 0.92, "charge": -0.17, "angle_from_the_leaving_atom": 83}, {"atoms": "Si1–H10", "group": "H", "length_ang": 1.471, "bond_order": 0.92, "charge": -0.18, "angle_from_the_leaving_atom": 81}]}, {"point": "held point 2", "what": "No clearly lower saddle was found for this part, in which Si1–Cl2 breaks. So B3LYP-D4 held that bond at a series of lengths, and relaxed each structure from its neighbour, starting from an arrangement that the learned potential had searched for. All of that scan lies under a minimum with the bond whole, in another arrangement, so this is that minimum, with the bond held. Any barrier between the two arrangements isn't counted.", "scan's_lengths_ang": [2.71, 2.83], "scan's_B3LYP-D4_energies_above_a_minimum_with_the_bond_whole_kJ_per_mol": [-4.1, -5.7], "free_energy_at_25_C_kJ_per_mol": {"ωB97M-V": -10.6, "PBE0-D3(BJ)": -8.5, "r²SCAN-D4": -11.4, "LC-ωPBE-D3(BJ)": -1.1, "CCSD(T)": -5.6, "ωB97M-V in C-PCM": -25.4}, "energy_without_thermal_terms_by_ωB97M-V_kJ_per_mol": -76.6, "centre": "Si1", "centre's_charge": 0.98, "centre's_neighbours": [{"atoms": "Si1–Cl2", "group": "Cl, which leaves", "length_ang": 2.709, "bond_order": 0.3, "charge": -0.72, "hydrogen_bonds_accepted": 1}, {"atoms": "Si1–F4", "group": "F", "length_ang": 1.7, "bond_order": 0.49, "charge": -0.62, "hydrogen_bonds_accepted": 1, "angle_from_the_leaving_atom": 178}, {"atoms": "Si1–H8", "group": "H", "length_ang": 1.471, "bond_order": 0.92, "charge": -0.18, "angle_from_the_leaving_atom": 80}, {"atoms": "Si1–H9", "group": "H", "length_ang": 1.473, "bond_order": 0.92, "charge": -0.17, "angle_from_the_leaving_atom": 83}, {"atoms": "Si1–H10", "group": "H", "length_ang": 1.471, "bond_order": 0.92, "charge": -0.18, "angle_from_the_leaving_atom": 81}]}, {"point": "the products' complex", "molecules": "SiH₃F + Cl⁻ + HF + 3 H₂O", "free_energy_at_25_C_kJ_per_mol": {"ωB97M-V": -20.4, "PBE0-D3(BJ)": -18.3, "r²SCAN-D4": -22.2, "LC-ωPBE-D3(BJ)": -11.0, "CCSD(T)": -17.1, "ωB97M-V in C-PCM": -34.2}, "energy_without_thermal_terms_by_ωB97M-V_kJ_per_mol": -85.0, "centre": "Si1", "centre's_charge": 1.04, "centre's_neighbours": [{"atoms": "Si1–Cl2", "group": "Cl, which leaves", "length_ang": 3.019, "bond_order": 0.17, "charge": -0.73, "hydrogen_bonds_accepted": 2}, {"atoms": "Si1–F3", "group": "F", "length_ang": 1.657, "bond_order": 0.55, "charge": -0.63, "hydrogen_bonds_accepted": 0}, {"atoms": "Si1–H8", "group": "H", "length_ang": 1.471, "bond_order": 0.92, "charge": -0.18}, {"atoms": "Si1–H9", "group": "H", "length_ang": 1.474, "bond_order": 0.92, "charge": -0.17}, {"atoms": "Si1–H10", "group": "H", "length_ang": 1.473, "bond_order": 0.92, "charge": -0.17}]}], "barrier": {"at_25_C_kJ_per_mol": {"ωB97M-V": 34.4, "PBE0-D3(BJ)": 31.9, "r²SCAN-D4": 29.9, "LC-ωPBE-D3(BJ)": 35.2, "CCSD(T)": 38.8, "ωB97M-V in C-PCM": 32.7}, "range_over_the_methods_kJ_per_mol": 8.9, "that_range_as_percent_of_ωB97M-V's_barrier": 26, "by_ωB97M-V_it_runs": "from the separate reactants to held point 1", "its_parts_by_ωB97M-V_kJ_per_mol": {"energy_in_a_vacuum": -40.0, "the_continuum": 19.9, "zero_point_energy": 5.0, "thermal_enthalpy": -2.5, "minus_T_times_entropy": 51.9}, "the_same_rise_by_the_structures'_B3LYP-D4_kJ_per_mol": 36.2}, "rates": [{"celsius": 25, "barrier_by_ωB97M-V_kJ_per_mol": 34.4, "log10_of_the_rate_per_second_with_1_mol_per_L_of_etchant": {"ωB97M-V": 6.8, "PBE0-D3(BJ)": 7.2, "r²SCAN-D4": 7.6, "LC-ωPBE-D3(BJ)": 6.6, "CCSD(T)": 6.0, "ωB97M-V in C-PCM": 7.1}, "log10_of_the_dilute_rate_constant_from_the_separate_reactants_by_ωB97M-V_L_per_mol_s": 6.8}, {"celsius": 80, "barrier_by_ωB97M-V_kJ_per_mol": 44.0, "log10_of_the_rate_per_second_with_1_mol_per_L_of_etchant": {"ωB97M-V": 6.4, "PBE0-D3(BJ)": 6.7, "r²SCAN-D4": 7.0, "LC-ωPBE-D3(BJ)": 6.2, "CCSD(T)": 5.7, "ωB97M-V in C-PCM": 6.6}}], "another_path": {"mechanism": "associative: the centre takes a new group, and the bond breaks afterwards", "points": ["the reactants' complex", {"point": "held point 3", "what": "No lower saddle was found for this part, in which Si1–O6 forms and H13 moves from F4 to F3. In its place this is the structure relaxed with Si1–O6 held apart, from which DFT falls to the bonded side when it's let go.", "force_left_on_that_bond_eV_per_ang": 0.07, "free_energy_at_25_C_kJ_per_mol": {"ωB97M-V": 36.0, "PBE0-D3(BJ)": 33.2, "r²SCAN-D4": 31.6, "LC-ωPBE-D3(BJ)": 37.0, "CCSD(T)": 40.9, "ωB97M-V in C-PCM": 32.5}, "energy_without_thermal_terms_by_ωB97M-V_kJ_per_mol": -18.2, "centre": "Si1", "centre's_charge": 0.8, "centre's_neighbours": [{"atoms": "Si1–Cl2", "group": "Cl, which leaves", "length_ang": 2.103, "bond_order": 0.84, "charge": -0.39, "hydrogen_bonds_accepted": 0}, {"atoms": "Si1–O6", "group": "OH₂", "length_ang": 3.368, "bond_order": 0.03, "charge": -0.86, "hydrogen_bonds_accepted": 0, "angle_from_the_leaving_atom": 179}, {"atoms": "Si1–H8", "group": "H", "length_ang": 1.474, "bond_order": 0.93, "charge": -0.15, "angle_from_the_leaving_atom": 107}, {"atoms": "Si1–H9", "group": "H", "length_ang": 1.475, "bond_order": 0.93, "charge": -0.15, "angle_from_the_leaving_atom": 106}, {"atoms": "Si1–H10", "group": "H", "length_ang": 1.476, "bond_order": 0.93, "charge": -0.15, "angle_from_the_leaving_atom": 107}]}, {"point": "intermediate 2", "what": "an adduct", "molecules": "SiH₅OCl + HF₂⁻ + 2 H₂O", "free_energy_at_25_C_kJ_per_mol": {"ωB97M-V": 21.1, "PBE0-D3(BJ)": 15.7, "r²SCAN-D4": 13.9, "LC-ωPBE-D3(BJ)": 23.7, "CCSD(T)": 29.8, "ωB97M-V in C-PCM": 6.0}, "energy_without_thermal_terms_by_ωB97M-V_kJ_per_mol": -43.3, "centre": "Si1", "centre's_charge": 0.88, "centre's_neighbours": [{"atoms": "Si1–Cl2", "group": "Cl, which leaves", "length_ang": 2.368, "bond_order": 0.51, "charge": -0.63, "hydrogen_bonds_accepted": 0}, {"atoms": "Si1–O6", "group": "OH₂", "length_ang": 1.918, "bond_order": 0.39, "charge": -0.74, "hydrogen_bonds_accepted": 0, "angle_from_the_leaving_atom": 177}, {"atoms": "Si1–H8", "group": "H", "length_ang": 1.475, "bond_order": 0.91, "charge": -0.18, "angle_from_the_leaving_atom": 90}, {"atoms": "Si1–H9", "group": "H", "length_ang": 1.473, "bond_order": 0.92, "charge": -0.17, "angle_from_the_leaving_atom": 90}, {"atoms": "Si1–H10", "group": "H", "length_ang": 1.473, "bond_order": 0.92, "charge": -0.17, "angle_from_the_leaving_atom": 90}]}, {"point": "saddle 1", "what": "Between the two ends of its descents, Si1–F3 forms and Si1–O5 breaks.", "unstable_mode_per_cm": "50i", "that_mode_mostly_changes": ["Si1–F3", "Si1–O5"], "free_energy_at_25_C_kJ_per_mol": {"ωB97M-V": 37.7, "PBE0-D3(BJ)": 36.9, "r²SCAN-D4": 34.4, "LC-ωPBE-D3(BJ)": 39.6, "CCSD(T)": 40.4, "ωB97M-V in C-PCM": 40.0}, "energy_without_thermal_terms_by_ωB97M-V_kJ_per_mol": -17.4, "centre": "Si1", "centre's_charge": 0.8, "centre's_neighbours": [{"atoms": "Si1–Cl2", "group": "Cl, which leaves", "length_ang": 2.1, "bond_order": 0.85, "charge": -0.39, "hydrogen_bonds_accepted": 0}, {"atoms": "Si1–F3", "group": "F", "length_ang": 3.536, "bond_order": 0, "charge": -0.63, "hydrogen_bonds_accepted": 3, "angle_from_the_leaving_atom": 155}, {"atoms": "Si1–O5", "group": "OH₂", "length_ang": 3.677, "bond_order": 0, "charge": -0.85, "hydrogen_bonds_accepted": 0, "angle_from_the_leaving_atom": 159}, {"atoms": "Si1–H8", "group": "H", "length_ang": 1.475, "bond_order": 0.93, "charge": -0.15, "angle_from_the_leaving_atom": 107}, {"atoms": "Si1–H9", "group": "H", "length_ang": 1.476, "bond_order": 0.93, "charge": -0.14, "angle_from_the_leaving_atom": 107}, {"atoms": "Si1–H10", "group": "H", "length_ang": 1.473, "bond_order": 0.93, "charge": -0.14, "angle_from_the_leaving_atom": 107}]}, "intermediate 1", "held point 2", "the products' complex"], "barrier_at_25_C_kJ_per_mol": {"ωB97M-V": 37.7, "PBE0-D3(BJ)": 36.9, "r²SCAN-D4": 34.4, "LC-ωPBE-D3(BJ)": 39.6, "CCSD(T)": 40.9, "ωB97M-V in C-PCM": 40.0}}, "net_reaction": {"about": "That bond's reaction with the neutral reagent, between separate molecules in the continuum with no explicit water, each at 1 mol/L but for water, which is pure. Against eight measured equilibria, ωB97M-V's net reactions are 28 kJ/mol (109%) too favourable for the four in which HF replaces a borate's OH, and 6 (47%) off on average for the rest. Against the NBS tables (Wagman et al., J. Phys. Chem. Ref. Data 11, Suppl. 2, 1982), ωB97M-V in SMD hydrates a lone HF 14 kJ/mol (43%) too weakly, and a water 4 kJ/mol (16%) too strongly, which by itself makes the side with HF too high.", "smiles": "F + [SiH3]Cl >> Cl + F[SiH3]", "free_energy_at_25_C_kJ_per_mol": {"ωB97M-V": -26.6, "PBE0-D3(BJ)": -19.2, "r²SCAN-D4": -27.5, "LC-ωPBE-D3(BJ)": -24.1, "CCSD(T)": -26.1, "ωB97M-V in C-PCM": -30.1}, "energy_without_thermal_terms_by_ωB97M-V_kJ_per_mol": -22.4}, "starts_in_the_search": 10643, "doubts": ["Some of these results are doubtful; see the notes after them."], "series": ["Si–Cl, with H or SiH₃ on the centre, in which what changes is the number of SiH₃ groups on the centre", "SiH₃–Cl with each etchant"], "structures_ang": {"the separate cluster": ["Si 0.139 -0.053 -0.041", "Cl -1.748 0.661 0.515", "H 0.521 0.638 -1.290", "H 1.072 0.264 1.060", "H 0.016 -1.511 -0.244"], "the reactants' complex": ["Si -1.816 1.844 -0.849", "Cl -3.089 3.368 -0.084", "F 0.783 -1.016 0.002", "F -0.256 -0.009 -1.822", "O 1.908 1.053 1.328", "O 2.585 -2.986 -0.269", "O -1.242 -1.499 1.722", "H -0.494 2.177 -0.291", "H -1.920 1.996 -2.310", "H -2.399 0.599 -0.320", "H 3.450 -2.551 -0.309", "H 1.504 0.295 0.848", "H 1.323 1.799 1.129", "H 1.939 -2.247 -0.176", "H 0.215 -0.469 -1.029", "H -0.500 -1.334 1.096", "H -1.990 -1.021 1.335"], "held point 1": ["Si -1.145 1.384 -1.359", "Cl -1.841 3.366 -1.420", "F 2.054 -0.940 -1.146", "F -0.084 -1.717 -1.342", "O 2.284 0.690 0.954", "O 0.337 -0.374 2.691", "O -1.384 -1.798 0.976", "H -0.543 1.191 -0.028", "H -0.154 1.253 -2.445", "H -2.322 0.519 -1.571", "H 1.011 0.013 2.089", "H 2.212 0.117 0.152", "H 1.987 1.564 0.659", "H -0.276 -0.860 2.096", "H 0.999 -1.326 -1.248", "H -0.928 -1.775 0.099", "H -2.207 -1.305 0.842"], "intermediate 1": ["Si -1.769 -0.928 0.062", "Cl -1.041 -2.148 2.368", "F 0.455 2.863 1.288", "F -2.166 -0.147 -1.395", "O 1.576 1.170 -0.034", "O 0.227 0.882 -2.414", "O 1.764 -1.114 1.434", "H -0.664 -1.760 -0.439", "H -3.052 -1.597 0.336", "H -1.440 0.259 0.866", "H -0.689 0.610 -2.212", "H 1.602 0.304 0.449", "H 0.899 -1.472 1.751", "H 1.091 1.020 -0.884", "H 0.144 1.752 -2.833", "H 2.155 -1.839 0.921", "H 0.910 2.143 0.735"], "held point 2": ["Si -1.769 -0.928 0.062", "Cl -1.041 -2.148 2.368", "F 0.455 2.863 1.288", "F -2.166 -0.147 -1.395", "O 1.576 1.170 -0.034", "O 0.227 0.882 -2.414", "O 1.764 -1.114 1.434", "H -0.664 -1.760 -0.439", "H -3.052 -1.597 0.336", "H -1.440 0.259 0.866", "H -0.689 0.610 -2.212", "H 1.602 0.304 0.449", "H 0.899 -1.472 1.751", "H 1.091 1.020 -0.884", "H 0.144 1.752 -2.833", "H 2.155 -1.839 0.921", "H 0.910 2.143 0.735"], "the products' complex": ["Si 0.055 -0.610 2.247", "Cl 2.283 0.289 0.418", "F -1.173 -1.109 3.242", "F -0.543 -3.160 -0.743", "O 0.191 2.508 -0.297", "O 0.441 -1.135 -1.657", "O -1.356 0.895 -1.887", "H -0.657 -0.114 1.059", "H 0.734 0.430 3.041", "H 0.842 -1.837 2.038", "H 1.074 -0.732 -1.011", "H -2.175 0.702 -1.405", "H 0.906 1.870 -0.058", "H -0.135 -2.309 -1.107", "H 0.639 3.213 -0.788", "H -0.260 -0.440 -1.776", "H -0.867 1.539 -1.315"], "held point 3": ["Si -0.914 2.167 -0.414", "Cl -1.777 3.724 0.706", "F -1.452 -2.097 1.044", "F -1.556 -1.909 -1.231", "O 0.725 -1.035 2.092", "O 0.476 -0.350 -2.168", "O 2.232 -0.103 0.007", "H -0.993 0.955 0.421", "H 0.479 2.571 -0.686", "H -1.711 2.047 -1.650", "H 1.180 -1.746 2.568", "H -0.091 -1.455 1.717", "H -1.510 -2.003 -0.118", "H -0.255 -0.912 -1.831", "H 1.102 -0.271 -1.413", "H 1.704 -0.426 0.781", "H 2.363 0.843 0.174"], "intermediate 2": ["Si -0.853 2.238 -1.053", "Cl -1.755 4.427 -1.069", "F -1.131 -2.783 1.015", "F -1.728 -1.426 -0.731", "O 1.360 -2.191 1.825", "O -0.100 0.475 -1.121", "O 1.982 0.049 0.421", "H -1.252 2.087 0.359", "H 0.476 2.787 -1.371", "H -1.796 1.845 -2.114", "H 1.930 -2.939 1.587", "H 0.455 -2.455 1.534", "H -1.422 -2.140 0.183", "H -0.744 -0.289 -0.969", "H 0.701 0.315 -0.524", "H 1.786 -0.764 0.958", "H 2.091 0.763 1.067"], "saddle 1": ["Si -0.136 -2.005 0.641", "Cl -0.105 -3.095 2.436", "F 0.055 0.931 -1.320", "F -2.084 1.518 -0.662", "O 0.586 -1.160 -2.863", "O 1.434 1.621 0.849", "O -1.133 2.125 1.931", "H 1.231 -1.488 0.437", "H -0.532 -2.949 -0.423", "H -1.125 -0.927 0.816", "H -1.122 1.241 -0.982", "H 1.442 -1.494 -2.559", "H 0.405 -0.377 -2.289", "H 1.890 0.837 1.190", "H 1.001 1.321 0.011", "H -1.611 1.944 1.099", "H -0.197 1.956 1.687"]}, "notes_on_the_results": {"doubts": ["The highest point of the climb is held point 1, and no saddle, so the barrier is only a rough one."]}, "run_times": ["search by a learned potential (OrbMol-v2) plus a model of solvation, 5 runs (12 to 17 atoms): 138 to 914 s each on 16 vCPUs (AMD EPYC).", "convergence of saddles, with the descents to their ends, by B3LYP-D4 in C-PCM water, in PySCF, 4 runs (17 atoms): 339 to 487 s each on 4 vCPUs (Intel Xeon).", "relaxation of the lowest candidates by B3LYP-D4 in C-PCM water, in PySCF, 12 runs (2 to 17 atoms): 12 to 349 s each on 4 vCPUs (AMD EPYC, Intel Xeon).", "vibrations by B3LYP-D4 in C-PCM water, in PySCF, 8 runs (17 atoms): 158 to 196 s each on 16 vCPUs (AMD EPYC).", "def2-TZVPD single points in PySCF, in four functionals in SMD water, and in ωB97M-V also in C-PCM and a vacuum, 14 runs (2 to 17 atoms): 9 to 302 s each on 4 vCPUs (AMD EPYC, Intel Xeon).", "relaxed scan of a bond by B3LYP-D4 in C-PCM water, in PySCF, 2 runs (17 atoms): 105 to 527 s each on 4 vCPUs (Intel Xeon).", "search by a learned potential (OrbMol-v2) plus a model of solvation, 4 runs (2 to 5 atoms): 9 to 16 s each on 4 vCPUs (AMD EPYC).", "vibrations by B3LYP-D4 in C-PCM water, in PySCF, 7 runs (2 to 12 atoms): 7 to 189 s each on 4 vCPUs (AMD EPYC, Intel Xeon)."]}